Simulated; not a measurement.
{"formula": "HgBeSe2", "space_group": "I-42d", "property": "elastic stiffness", "method": {"name": "r²SCAN, from the stresses under strains of about 1% with the atoms relaxed, at 0 K", "program": "dft", "known_error": "In our tests of r²SCAN on semiconductors and insulators without moments, the bulk modulus was typically 6% from the measured one (167 crystals), and the shear modulus 4%, mostly too high (57)."}, "notes": ["The constants are the independent ones, in Voigt's notation, with x along a and y in the plane of a and b.", "The first three moduli are a polycrystal's, as Hill's means of Reuss's and Voigt's bounds, and they give the sound speeds and the Debye temperature. The hydrostatic bulk modulus is a single crystal's, in the limit of zero pressure. The minimum conductivity is Cahill's estimate of what vibrations alone would carry in the same solid fully disordered, at high temperature, and isn't the crystal's.", "An elastically stable crystal can still have unstable vibrations.", "The values leave out spin–orbit coupling.", "The remaining notes are on the crystal's structure and ground state.", "The gap in r²SCAN is typically 20 to 30% too narrow, by our tests."], "structure": {"cell": {"a": 5.743, "c": 10.849}, "sites": [["Hg", "4a", 0, 0, 0], ["Be", "4b", 0, 0, 0.5], ["Se", "8d", 0.3128, 0.25, 0.125]], "relaxed_in": "r²SCAN", "starting_structure": "a calculated one from the Alexandria database"}, "values": {"bulk_modulus_GPa": 63.4, "shear_modulus_GPa": 29.4, "young_modulus_GPa": 76.4, "poisson_ratio": 0.3, "elastically_stable": true, "elastic_constants_GPa": {"C11": 94.2, "C12": 52.4, "C13": 49.9, "C33": 80.4, "C44": 37.8, "C66": 41.6}, "density_g_per_cm3": 6.82, "hydrostatic_bulk_modulus_GPa": 63.1, "bulk_modulus_bounds_GPa": [63.1, 63.7], "shear_modulus_bounds_GPa": [27.6, 31.2], "universal_anisotropy_index": 0.66, "bulk_over_shear_modulus": 2.16, "young_moduli_along_x_y_z_GPa": [56.0, 56.0, 46.4], "linear_compressibilities_along_x_y_z_per_TPa": [4.48, 4.48, 6.88], "longitudinal_sound_speed_km_per_s": 3.88, "transverse_sound_speed_km_per_s": 2.08, "mean_sound_speed_km_per_s": 2.32, "debye_temperature_K": 245, "minimum_lattice_thermal_conductivity_W_per_m_K": 0.56}, "ground_state": {"method": "r²SCAN", "program": "dft", "energy_above_hull_meV_per_atom": 30, "magnetic_order": "none"}, "run_times": {"this_property": ["r²SCAN relaxation in a fixed cell for the elastic constants, 2 runs (8 atoms, 5×5×5 k-mesh, 5 steps): 13 to 14 s each on 16 vCPUs (AMD EPYC).", "r²SCAN relaxation in a fixed cell for the elastic constants, 3 runs (8 atoms, 5×5×5 k-mesh): from 15 s (2 steps) to 34 s (5 steps) on 4 vCPUs (AMD EPYC), summing to 80 s.", "Together these used 13 vCPU-minutes."]}}